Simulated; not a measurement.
{"formula": "KH", "space_group": "Fm-3m", "property": "relaxed structure and ground state", "method": {"name": "PBEsol", "program": "dft", "in_general": "The crystal is relaxed with density functional theory in a plane-wave PAW code, using PBEsol, a GGA functional, with spin. DFT starts from a learned potential's guess (PET-MAD or PET-OMat) where that lies near the starting structure, and from the starting structure too where the guess goes far. A few collinear magnetic orders are tried wherever a moment survives, and the relaxation keeps the starting symmetry unless such an order lowers it. All this is at 0 K, for perfectly ordered crystals, without zero-point energy, spin–orbit coupling, a Hubbard U or long-range dispersion forces."}, "values": {"volume_Å3_per_atom": 22.01, "density_g_per_cm3": 1.51, "formation_energy_eV_per_atom": -0.222, "band_gap_eV": 3.25, "least_direct_gap_eV": 3.25, "magnetic_order": "none"}, "structure": {"cell": {"a": 5.605}, "sites": [["K", "4a", 0, 0, 0], ["H", "4b", 0.5, 0.5, 0.5]], "relaxed_in": "PBEsol", "starting_structure": "a measured one from the Crystallography Open Database", "before_relaxation": {"space_group": "Fm-3m", "cell": {"a": 5.7}, "sites": [["K", "4a", 0, 0, 0], ["H", "4b", 0.5, 0.5, 0.5]]}}, "measured": ["Measured at an unlisted temperature: a = 5.700 Å (Wyckoff, Crystal Structures, volume 1, 1963; COD 9008653). The relaxed volume is 4.9% smaller."], "notes_on_the_results": {"notes": ["Relaxed KH: space group Fm-3m, 2 atoms in the primitive cell, 22.01 Å³ per atom, 1.51 g/cm³", "Neighbours: K has 6 H at 2.80 Å [KH₆ octahedron]. H has 6 K at 2.80 Å. The shortest K–K distance is 3.96 Å.", "Formation energy: −0.222 eV per atom, from bcc K (space group Im-3m) and H₂ molecules.", "Magnetism: no moments survive from a start with parallel spins.", "Band gap (PBEsol): 3.25 eV, direct, at L."]}, "run_times": {"this_calculation": ["PBEsol single point (2 atoms, 6×6×6 k-mesh, spin-polarised): 3 s on 4 vCPUs (AMD EPYC).", "PBEsol relaxation, 2 runs (2 atoms): 3 s (6×6×6 k-mesh, 5 steps) and 3 s (1,024 k-points, 2 steps) on 4 vCPUs (AMD EPYC).", "PBEsol single point with band energies, 3 runs (2 atoms, 6×6×6 k-mesh): from 2 s (bands at 68 k-points) to 2 s (bands at 13 k-points) on 4 vCPUs (AMD EPYC), summing to 6 s.", "Together these used 60 vCPU-seconds."]}}